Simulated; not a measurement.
{"step": "CH3CH2OH* → CH3CH2O* + H*", "covered_by": "cymene*, 1 in the cell, or 0.6 a nm²", "abbreviations": {"cymene": "p-cymene, C10H14"}, "face": "Ru(0001)", "about": "Part of a network of reactions for the thermal atomic layer deposition of Ru on itself. The slab was cut from the crystal at rev-vdW-DF2's lattice (a = 2.711, c = 4.276 Å), and is 6.4 Å thick, with its lowest 50% of atoms held. In rev-vdW-DF2's tests of this slab with Cl, CO and an adatom, a finer k-mesh than the energies' moved an energy of adsorption by up to 0.01 eV (0.5%), a wider cell (where the site was the same) by 0.01 eV (0.6%), and more held layers by 0.07 eV (3.3%), where the percentages are of those energies' mean size.", "method": "Plane-wave PAW DFT in our DFT code. rev-vdW-DF2 made the structures and vibrations, from starts that learned potentials proposed, and r²SCAN+rVV10, optB88-vdW and RPBE are single points on those structures. optB88-vdW is close kin to rev-vdW-DF2, so their agreement shows little. RPBE has no dispersion, so it binds large fragments too weakly, to the slab and to each other. A star marks what is adsorbed. Energies are electronic, with no zero-point energy unless they say so. PET-MAD ran with D3 dispersion. The slab is Ru100, with its lowest 50 atoms held, in a cell of 1.59 nm² by 25 Å, with a dipole correction. Its k-mesh is 2×2 shifted for structures and 3×3 shifted for energies, which are extrapolated from a Gaussian smearing of 0.2 eV. Each energy had a search for lower electronic states. rev-vdW-DF2's also tested for a magnet, and the other methods have spin only where it found one. In a bond or a structure the slab's atoms are marked (s) and the layer's (l), and z is from the slab's highest atom under the layer alone. Atoms count as bonded within 1.22 times the sum of their covalent radii plus 0.1 Å, and hollows of different stacking aren't told apart. Wavenumbers are with the slab held still, so by the reduced mass the stretch of a bond to one of its atoms is too low, by up to about half where that atom is much the lighter. The layer is held still too, so the stretch of a heavy atom's bond to one of its light atoms can be several times too low. The layer's copies are spectators, and whatever the equation names is added to them. Every structure has that same count, which stay whole on the slab but are arranged anew, and its energy is taken against the layer alone, as its own search arranged it, which needn't be the lowest way. What is added can squeeze the spectators into the rest of a small cell, which can cost more than on a wide face at this coverage. Only a metal atom that is added, bare or in a complex, may bond to spectators, and not if one of its ligands is their like. Any other bond to one counts as another species, and so as another step. Whether such a layer would form, or last at a process's temperature, isn't tested here. Each reactant and product is at its lowest found, in a cell of its own with the whole layer.", "the_layer_alone_in_rev-vdW-DF2": {"copies_by_their_bonds": {"C to 1 Ru (×5); H to 1 Ru": 1}}, "search": "The learned potential PET-MAD began 18 scans and 40 guesses with the bonds half made, tried tops in 64 further arrangements of the spectators, and refined the lowest. DFT tried 3 of its lowest paths, and a lower one may exist. Moves between sites, of the spectators too, are taken to be faster than the step.", "known_errors": ["Against 15 barriers of small molecules on Ru, Rh, Ir and NiAl, derived from measurements (three are those of functionals that match molecular beams, one of them RPBE), the mean absolute error was 0.41 eV (46% of the mean size) in rev-vdW-DF2, 0.50 (55%) in r²SCAN+rVV10, 0.35 (39%) in optB88-vdW and 0.16 (18%) in RPBE. On average rev-vdW-DF2 put the 7 from the gas 0.56 eV (77%) too low, the 5 splittings on the surface 0.29 eV (31%) too low and the 3 recombinations 0.28 eV (22%) too high. In rev-vdW-DF2, 29 differences between them of over 0.2 eV (0.87 on average) were 58% off, and 86% had the right sign. So rev-vdW-DF2 missed our pass mark (0.2 eV and 25%, with differences under 50% off and 85% right in sign). RPBE met it. Trends between faces are barely tested. No measured case had a halogen, a precursor or a large ligand, or was on Mo or a silicide.", "That check is of clean faces. Among spectators only two values were checked, water's binding among O on Ru and CO's barrier to burning among O on Rh (with 0.44 of a layer, against the measured 0.5), and the mean absolute error was 0.18 eV (20% of the mean size) in rev-vdW-DF2, 0.33 (37%) in r²SCAN+rVV10, 0.18 (21%) in optB88-vdW and 0.27 (30%) in RPBE. These are too few for a pass.", "A lower arrangement may exist. A fragment that is no step's reactant has seldom had such a start.", "Of 161 random states and tops on covered faces, a search twice as long from another seed found one lower by over 0.1 eV for 29 (18%), by 1.12 eV at most, and only a higher one for 25. It found one for 1 of the 2 that had none.", "In 14 random cases with no spin in the narrower cells, VASP's r²SCAN+rVV10 gave the saddles' heights over their two ends within 0.008 eV of this program's on average (1.0% of their mean size), and 0.04 eV at worst."], "outcome": "The top is a saddle that was converged on DFT's forces, with a negative curvature along its mode. DFT relaxations from its two sides gave the structures before and after it. Those could stop at 0.05 eV/Å, so either may be a shelf and no true minimum.", "top_above_the_reactants_eV": {"covered": {"rev-vdW-DF2": 0.51, "r²SCAN+rVV10": 0.54, "optB88-vdW": 0.56, "RPBE": 0.73, "range": "0.22 eV, 38% of their mean size (0.05 eV without RPBE)"}, "clean": {"rev-vdW-DF2": 0.72, "r²SCAN+rVV10": 0.77, "optB88-vdW": 0.77, "RPBE": 0.85}}, "top_above_the_free_molecule_eV": {"covered": {"rev-vdW-DF2": -0.24, "r²SCAN+rVV10": -0.36, "optB88-vdW": -0.25, "RPBE": 0.81, "range": "1.17 eV, 282% of their mean size (0.12 eV without RPBE)", "signs": "differ, but only by RPBE's"}, "clean": {"rev-vdW-DF2": -0.12, "r²SCAN+rVV10": -0.25, "optB88-vdW": -0.11, "RPBE": 0.83}}, "top_above_the_products_eV": {"covered": {"rev-vdW-DF2": 1.2, "r²SCAN+rVV10": 1.32, "optB88-vdW": 1.21, "RPBE": 1.19, "range": "0.13 eV, 11% of their mean size (0.12 eV without RPBE)"}, "clean": {"rev-vdW-DF2": 1.47, "r²SCAN+rVV10": 1.6, "optB88-vdW": 1.47, "RPBE": 1.39}}, "reaction_energy_eV": {"covered": {"rev-vdW-DF2": -0.7, "r²SCAN+rVV10": -0.78, "optB88-vdW": -0.65, "RPBE": -0.46, "range": "0.32 eV, 49% of their mean size (0.13 eV without RPBE)", "signs": "agree"}, "clean": {"rev-vdW-DF2": -0.75, "r²SCAN+rVV10": -0.83, "optB88-vdW": -0.7, "RPBE": -0.54}}, "rise_of_the_top_from_the_clean_face_eV": {"rev-vdW-DF2": -0.12, "r²SCAN+rVV10": -0.11, "optB88-vdW": -0.14, "RPBE": -0.01, "range": "0.13 eV, of values near zero (0.03 eV without RPBE)", "signs": "too near zero to tell"}, "rates": {"about": "By transition-state theory, at kT/h over the highest in free energy of the top and the two sides, with no tunnelling, diffusion or count of equivalent paths. Where two fragments meet, a constant is per site, and is to be multiplied by both coverages. The adsorbate's atoms vibrate harmonically on a rigid slab, with imaginary modes and those under 50 cm⁻¹ raised to that, which understates the entropy of what is loosely bound. They leave out the layer's own vibrations and the entropy of its arrangements.", "°C": [200, 300, 400], "forward": {"rev-vdW-DF2_zero_point_change_to_the_top_eV": -0.24, "rev-vdW-DF2_prefactor_over_the_top_at_300_°C_per_s": "4.2e+12", "log10_rate_constant_per_s": {"rev-vdW-DF2": [9.7, 10.3, 10.7], "r²SCAN+rVV10": [9.3, 10.0, 10.4], "optB88-vdW": [9.1, 9.8, 10.3], "RPBE": [7.3, 8.3, 9.0], "range": [2.4, 2.0, 1.7], "range_without_RPBE": [0.6, 0.5, 0.4]}}, "backward": {"rev-vdW-DF2_zero_point_change_to_the_top_eV": -0.11, "rev-vdW-DF2_prefactor_over_the_top_at_300_°C_per_s": "1.4e+13", "log10_rate_constant_per_s": {"rev-vdW-DF2": [1.4, 3.6, 5.0], "r²SCAN+rVV10": [0.1, 2.5, 4.1], "optB88-vdW": [1.3, 3.5, 5.0], "RPBE": [1.6, 3.6, 5.1], "range": [1.5, 1.1, 1.0], "range_without_RPBE": [1.3, 1.1, 0.9]}}, "from_the_gas": {"about": "Of an ideal gas that is trapped at every collision, and then either leaves or takes this step, on 15 sites a nm². It assumes a free way to where the path begins, which may be a ready hole in the layer, so the real chance may be orders of magnitude lower.", "collisions_per_site_and_s_at_10_Pa": [12000.0, 11000.0, 10000.0], "log10_chance_per_collision_if_the_way_in_is_free": {"rev-vdW-DF2": [-0.1, -0.4, -0.6], "r²SCAN+rVV10": [0.0, 0.0, -0.1], "optB88-vdW": [-0.1, -0.3, -0.6], "RPBE": [-10.6, -9.3, -8.4], "range": [10.6, 9.3, 8.3], "range_without_RPBE": [0.1, 0.4, 0.5]}}}, "in_rev-vdW-DF2": {"apart": {"CH3CH2OH*": "O to 1 Ru", "CH3CH2O*": "O to 3 Ru", "H*": "H to 3 Ru"}, "along_the_path": {"before": {"eV_against_the_top_on_the_structures_mesh": -0.56, "parting_O8–H9_Å": 0.99, "bonded": "O to 1 Ru"}, "top": {"eV_against_the_top_on_the_structures_mesh": 0.0, "parting_O8–H9_Å": 1.41, "bonded": "O to 1 Ru; H to 1 Ru"}, "after": {"eV_against_the_top_on_the_structures_mesh": -0.91, "parting_O8–H9_Å": 3.36, "bonded": "O to 1 Ru; H to 3 Ru"}}, "at_the_top": {"bonds_to_the_slab_Å": {"O8–Ru(s)": [2.15], "H9–Ru(s)": [1.92]}, "own_bonds_Å": {"C1–H2": 1.11, "C1–H3": 1.1, "C1–H4": 1.1, "C1–C5": 1.51, "C5–H6": 1.11, "C5–H7": 1.13, "C5–O8": 1.42}, "bader_charge_e": -0.38, "bader_charges_e": {"C1": 0.02, "H2": -0.01, "H3": 0.01, "H4": -0.0, "C5": 0.5, "H6": 0.01, "H7": -0.03, "O8": -0.99, "H9": 0.11}, "work_function_eV": {"the_layer_alone": 4.25, "with_it": 4.12}, "wavenumbers_cm-1": "1162i 45 67 118 146 210 261 342 425 622 756 811 868 1015 1066 1104 1221 1311 1344 1398 1411 1428 2598 2867 2900 2967 3006", "to_the_nearest_spectators_Å": ["O8–H(l) 2.11"], "structure_Å": "C1 0.00 0.00 3.36; H2 0.67 -0.30 2.54; H3 -0.24 -0.90 3.94; H4 0.55 0.70 4.01; C5 -1.26 0.64 2.81; H6 -1.96 0.91 3.62; H7 -1.81 -0.11 2.17; O8 -0.96 1.81 2.07; H9 -2.04 2.27 1.29; Ru(s) -0.53 1.65 -0.03; Ru(s) -3.29 1.69 -0.05; H(l) 0.16 3.55 2.48"}}, "notes": ["Some of the clean face's values are from a cell of another width."], "doubts": ["The barrier to getting through the layer from the gas has no estimate here, and may be what limits this step."], "run_times": ["a search for a fragment's layers with the learned potential PET-MAD (244 atoms): 3,726 s on 16 vCPUs (AMD EPYC).", "anneals by molecular dynamics, and relaxations with a learned potential, and not DFT (124 atoms): 136 s on one shared H100.", "relaxations with a learned potential, and not DFT (124 atoms): 2 s on one shared H100.", "rev-vdW-DF2 relaxation of a slab in our DFT code, 5 runs (124 atoms): 252 to 509 s each on 16 vCPUs (AMD EPYC).", "a run of our DFT code that needed more memory (124 atoms): 637 s on 16 vCPUs (AMD EPYC).", "rev-vdW-DF2 single point on a slab in our DFT code, with a search for lower electronic states (124 atoms): 344 s on 32 vCPUs (AMD EPYC).", "a search for a fragment's poses with the learned potential PET-MAD (109 atoms): 677 s on 16 vCPUs (AMD EPYC).", "a search for a step's saddles with the learned potential PET-MAD, 2 runs (109 to 133 atoms): 717 to 1,600 s each on 16 vCPUs (AMD EPYC).", "a search for a fragment's poses among spectators with the learned potential PET-MAD (133 atoms): 760 s on 16 vCPUs (AMD EPYC).", "rev-vdW-DF2 search for a saddle and its ends in our DFT code, with the learned potential PET-MAD choosing the steps (133 atoms): 4,198 s on 16 vCPUs (Intel Xeon).", "r²SCAN+rVV10 single point on a slab in our DFT code, with a search for lower electronic states, 2 runs (124 to 133 atoms): 345 to 1,278 s each on 16 vCPUs (AMD EPYC, Intel Xeon).", "optB88-vdW single point on a slab in our DFT code, with a search for lower electronic states, 2 runs (124 to 133 atoms): 95 to 128 s each on 16 vCPUs (AMD EPYC).", "RPBE single point on a slab in our DFT code, with a search for lower electronic states, 2 runs (124 to 133 atoms): 77 to 90 s each on 16 vCPUs (AMD EPYC).", "rev-vdW-DF2 single point on a slab in our DFT code, with a search for lower electronic states, 2 runs (124 to 133 atoms): 85 to 944 s each on 16 vCPUs (AMD EPYC).", "rev-vdW-DF2 force constants of an adsorbate by finite differences in our DFT code, 2 runs (133 atoms): 949 to 3,814 s each on 16 vCPUs (AMD EPYC, Intel Xeon)."]}